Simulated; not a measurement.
{"formula": "Ag4SiS4", "space_group": "C2", "property": "band gap under pressure", "method": {"name": "r²SCAN, from cells of slightly less and more volume with the shape and atoms relaxed, at 0 K", "program": "dft", "known_error": "In our tests of r²SCAN on nine mostly stiff crystals without moments, the gap's dE/d ln V was on average 1.0 eV from the measured one and its dE/dP 7 meV per GPa, though a soft crystal's error per GPa can be many times that."}, "notes": ["The remaining notes are on the crystal's structure and ground state.", "r²SCAN puts Cu's and Ag's filled d levels too high, so such a compound's gap is typically 0.6 to 1.1 eV too narrow, and can close."], "caution": "Some of these results are doubtful; see the notes after them.", "structure": {"cell": {"a": 11.273, "b": 6.358, "c": 6.04, "beta": 121.05}, "sites": [["Ag", "2a", 0, 0, 0], ["Ag", "2b", 0, 0.4068, 0.5], ["Ag", "4c", 0.1456, 0.0233, 0.6143], ["Si", "2a", 0, 0.5085, 0], ["S", "4c", 0.1264, 0.6902, 0.3415], ["S", "4c", 0.1464, 0.3121, 0.9682]], "relaxed_in": "r²SCAN", "starting_structure": "a calculated one from the Alexandria database"}, "values": {"gap_slope_with_pressure_meV_per_GPa": 24.5, "gap_slope_with_log_volume_eV": -1.12, "least_direct_gap_slope_with_log_volume_eV": -1.16, "hydrostatic_bulk_modulus_GPa": 45.6}, "ground_state": {"method": "r²SCAN", "program": "dft", "energy_above_hull_meV_per_atom": 87, "band_gap_eV": 0.77, "magnetic_order": "none"}, "notes_on_the_results": {"notes": ["With 2% less and more volume (steps of 0.02 in ln V), and the shape and atoms relaxed, the pressure changes by +0.99 and −0.84 GPa, which is a bulk modulus of 45.6 GPa. Each 1% of volume changes a by 0.49%, b by 0.24% and c by 0.46%, and the angles too.", "The r²SCAN gap changes by +26 meV when squeezed and by −19 meV when stretched, so dE/d ln V is −1.12 eV and dE/dP is 24.5 meV per GPa.", "The least direct gap changes by +25 meV when squeezed and by −21 meV when stretched, so its dE/d ln V is −1.16 eV and its dE/dP is 25.3 meV per GPa.", "Its elastic constants didn't settle whether the structure is mechanically stable, and these results are for it with its symmetry kept."]}, "run_times": {"this_property": ["r²SCAN relaxation in a fixed cell, 7 runs (9 atoms, 192 k-points): from 13 s (4 steps) to 23 s (6 steps) on 16 vCPUs (AMD EPYC), summing to 2.0 min.", "r²SCAN single point with band energies, 3 runs (9 atoms, bands at 65 k-points): from 23 s (5×5×5 k-mesh) to 25 s (120 k-points) on 4 vCPUs (AMD EPYC), summing to 72 s.", "Together these used 37 vCPU-minutes."]}}